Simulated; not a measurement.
{"formula": "GaCrWO6", "space_group": "P4_2nm", "property": "electronic permittivity and Born charges", "method": {"name": "HSE06 perturbation theory, with the ions held, on the structure from r²SCAN+U (U = 1 eV on Cr and 3 eV on W), in its magnetic order", "program": "dft", "known_error": "In our tests of HSE06 on 15 magnetic insulators, beside four in which it gave no value or didn't finish, the electronic permittivity was typically 6% from the measured one, and no crystal's mean error was much over 10%, except in two compounds of Eu, whose values were 20 and 51% too high."}, "notes": ["The indices and the reflectance, at normal incidence, hold well below the gap and above the vibrations, and the polarisability is by Clausius and Mossotti's relation. A single permittivity is a mean over directions, and the single index and the reflectance follow from the mean electronic permittivity. The principal indices are listed lowest first, and the birefringence is their spread.", "Tensors have x along a and y in the plane of a and b, and a Born tensor is that of the atom at its site's listed position, with a row for each direction of the field. An element's sites are numbered in the structure's order.", "The structure's stability wasn't tested in HSE06.", "The values leave out spin–orbit coupling.", "The remaining notes are on the crystal's structure and ground state.", "In our tests on oxides, the gap in r²SCAN with a U missed measured ones by 0.5 eV on average, and was about as often too wide as too narrow.", "r²SCAN+U can choose the wrong magnetic order, or give one to a crystal that really has none."], "values": {"electronic_permittivity": 5.18, "refractive_index": 2.28, "principal_refractive_indices": [2.234, 2.234, 2.358], "birefringence": 0.125, "reflectance_below_the_gap": 0.152, "electronic_polarisability_Å3_per_formula_unit": 13.0, "electronic_permittivity_tensor": [[4.99, 0, 0], [0, 4.99, 0], [0, 0, 5.56]], "born_charges_e": [{"site": "Ga", "mean": 3.87, "tensor": [[3.72, -0.51, 0], [-0.51, 3.72, 0], [0, 0, 4.18]]}, {"site": "Cr", "mean": 3.64, "tensor": [[3.46, -0.63, 0], [-0.63, 3.46, 0], [0, 0, 4.02]]}, {"site": "W", "mean": 8.21, "tensor": [[7.81, -0.78, 0], [-0.78, 7.81, 0], [0, 0, 9.0]]}, {"site": "O1", "mean": -2.65, "tensor": [[-2.4, -1.18, -0.97], [-1.18, -2.4, -0.97], [-0.58, -0.58, -3.15]]}, {"site": "O2", "mean": -2.57, "tensor": [[-2.11, -0.92, 0.58], [-0.92, -2.11, 0.58], [0.55, 0.55, -3.48]]}, {"site": "O3", "mean": -2.64, "tensor": [[-2.98, -1.76, 0.07], [-1.76, -2.98, 0.07], [0.28, 0.28, -1.96]]}]}, "structure": {"cell": {"a": 4.581, "c": 8.903}, "sites": [["Ga", "2a", 0, 0, 0], ["Cr", "2a", 0, 0, 0.3296], ["W", "2a", 0, 0, 0.6637], ["O", "4c", 0.1945, 0.1945, 0.8259], ["O", "4c", 0.1959, 0.1959, 0.5044], ["O", "4c", 0.2007, 0.2007, 0.1639]], "relaxed_in": "r²SCAN+U (U = 1 eV on Cr and 3 eV on W)", "starting_structure": "a calculated one from the Alexandria database"}, "ground_state": {"method": "r²SCAN+U", "program": "dft", "energy_above_hull_meV_per_atom": 17, "magnetic_order": "antiferromagnetic"}, "run_times": {"this_property": ["HSE06 single point (36 atoms, 16 k-points, spin-polarised): 96 s on 16 vCPUs (Intel Xeon).", "HSE06 DFPT permittivity and Born charges with their ground state (36 atoms, 16 k-points, further k-points of its own for the field's response, spin-polarised): 7.5 min on 32 vCPUs (Intel Xeon).", "Together these used 4.4 vCPU-hours."]}}